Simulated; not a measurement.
{"formula": "CaAgSi2", "space_group": "Pnma", "property": "plasma frequency and Fermi velocity", "method": {"name": "r²SCAN", "program": "The DFT code and BoltzTraP2 26.3.1", "known_error": "In our tests on 28 metals, its plasma frequencies missed the measured ones by 13% in the median and were mostly too high, most of all in the magnets Fe and FeSn, at 1.7 and 2.6 times the measured."}, "notes": ["BoltzTraP2 interpolated the bands from 300 irreducible k-points. The sums over the Fermi surface are at 300 K, without spin–orbit coupling. The plasma frequency is Drude's, unscreened. All electrons are taken to have one mean free path λ, which isn't calculated. Correlations that make electrons heavier are left out."], "structure": {"cell": {"a": 6.856, "b": 4.272, "c": 10.939}, "sites": [["Ca", "4c", 0.1403, 0.25, 0.1396], ["Ag", "4c", 0.1494, 0.25, 0.4396], ["Si", "4c", 0.0309, 0.25, 0.662], ["Si", "4c", 0.184, 0.25, 0.8522]], "relaxed_in": "r²SCAN", "starting_structure": "a calculated one from the Alexandria database"}, "values": {"plasma_frequency_eV": 3.45, "rms_fermi_velocity_1e5_m_per_s": 5.67, "resistivity_times_mean_free_path_1e-16_ohm_m2": 25.1, "lowest_plasma_frequency_eV": 2.44, "highest_plasma_frequency_eV": 4.32, "resistivity_times_mean_free_path_along_best_axis_1e-16_ohm_m2": 17.0, "resistivity_times_mean_free_path_along_worst_axis_1e-16_ohm_m2": 44.4}, "ground_state": {"method": "r²SCAN", "program": "dft", "energy_above_hull_meV_per_atom": 50, "magnetic_order": "none"}, "notes_on_the_results": {"notes": ["The plasma frequency is 4.32 eV along b, 3.32 along a and 2.44 along c, with a root mean square of 3.45. On their own k-mesh, these sums have 0.28 states per eV and atom at the Fermi level.", "The resistivity times λ is 17.0 × 10⁻¹⁶ Ω m² along b, 26.4 along a and 44.4 along c, with a harmonic mean of 25.1.", "The remaining notes are on the crystal's structure and ground state.", "Another structure of this formula, one from Alexandria in space group Cmcm, lies 10 meV per atom below the crystal."]}, "run_times": {"this_property": ["r²SCAN single point with band energies, 5 runs (16 atoms, 144 k-points): from 11 s (bands at 54 k-points) to 38 s (bands at 320 k-points) on 16 vCPUs, summing to 2.4 min.", "BoltzTraP2, band interpolation and Boltzmann transport, 3 runs (16 atoms, 6 bands): from 4 s (54 irreducible k-points) to 4 s (300 irreducible k-points) on 4 vCPUs (AMD EPYC), summing to 12 s.", "Together these used 38 vCPU-minutes."]}}